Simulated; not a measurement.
{"material": "amorphous Si₀.₈Zn₀.₂O₁.₈ on monolayer WSe₂", "family": "amorphous insulators on monolayer channels", "design": {"channel": "WSe2", "host": "Si", "guest": "Zn", "share": 0.2, "nitrogen": 0}, "what": "band alignment of amorphous Si₀.₈Zn₀.₂O₁.₈ and monolayer WSe₂, as the mean of 16 stacks", "method": "A stack is periodic, with one perfect trigonal prismatic sheet of 12 formula units between the two faces of a film of the insulator. The film was melted and quenched alone by the learned potential PET-MAD, with every mass set to 25 u, and four hydrogens on each face, which extra anions balance (two H₂O in an oxide). Restraints kept it within 21 Å, the anions apart, and each hydrogen on an anion near its face. That potential, with D3's dispersion, laid the sheet on the film and set the stack's height. Then r²SCAN+rVV10 relaxed its atoms for up to about eight steps at Γ, and r²SCAN at one other k-point lined up the sheet and the film's middle by the potentials at their atoms. The insulator's edges are medians over 6 cells of the glass alone, which PET-MAD quenched and r²SCAN relaxed. They are from PBE0 with 1/ε∞ of exact exchange, in one snapshot of PET-MAD's zero-point and 300 K vibrations. The sheet is cut from the 2H crystal, as r²SCAN+rVV10 relaxes that. Its edges are the free sheet's in HSE06, each moved as spin–orbit coupling moves r²SCAN's. The code is our DFT code, but for the crystal, the spin–orbit shifts and the glass's ε∞, which are VASP's. The optical permittivity is from r²SCAN in VASP.", "check_against_measurements": {"summary": "This method failed its check, against 20 barriers for holes by photoemission on MoS₂ and WS₂ of one or more layers. A change of insulator was 1.31 eV off (root mean square), where 0.5 was allowed and predicting no change gives 1.28. The values were 1.0 eV off, and the worst, one each of TiO₂ and ZnO, 2.5 eV. Three changes of channel on silica were 0.95 eV off, against 0.57. Six conduction edges by internal photoemission were from 0.4 eV too low to 1.4 eV too high. These figures are from before hydrogen was tethered to the anions in the melt. The channel's gap, which the barrier for electrons subtracts, is unchecked, as are the density, the permittivity and the bonds.", "properties": {}}, "caveats": ["The barriers rest on the dipoles of the film's faces, which the potential and the assumed amount of hydrogen set, and the standard errors leave that out. The potential feels no long-range field, and nothing keeps a film unpolarised. So a stack's barriers are for the film's middle, between faces whose own can differ by 2 eV. An insulator that is grown on a sheet may meet it quite differently, and its screening of the sheet's gap isn't included.", "A stack has a gap if r²SCAN gives it over 0.3 eV at its one k-point. The others are averaged in, and the mean is unsound if they are the majority.", "By our own rule, a cell is partly crystallised if its cations' strongest Bragg peak is over half a perfect crystal's. Glassy ones have 0.15 to 0.4 of it, and some lie between.", "The hybrid's gaps of these glasses can miss those of real films by about 2 eV either way. Silica's is 9.9 eV against a measured 8.9 (Afanas'ev and Stesmans, 2000).", "The quick quench leaves defects in some films, such as molecules of water, or silicon with under four anions."], "against_photoemission": "This very pair wasn't compared. In the check's SiO₂ on multilayer WSe₂, the insulator's conduction edge over the channel's valence edge is 0.41 eV below one group's measured value. This design may miss by another amount.", "percent_of_stacks_with_a_gap": 100.0, "channel_gap_ev": 1.763, "values": {"electron_barrier_ev": 1.628, "hole_barrier_ev": 4.891, "insulator_gap_ev": 8.282, "density_g_cm3": 2.58, "optical_permittivity": 2.263}, "standard_errors_of_sampling": {"electron_barrier_ev": 0.143, "hole_barrier_ev": 0.134, "insulator_gap_ev": 0.136, "density_g_cm3": 0.05, "optical_permittivity": 0.03}, "standard_deviation_between_stacks_ev": 0.441, "with_the_glass_edges_from": {"r2scan": {"electron_barrier_ev": 0.358, "hole_barrier_ev": 2.335}, "hse06": {"electron_barrier_ev": 0.734, "hole_barrier_ev": 3.229}, "dielectric_dependent_pbe0_at_rest": {"electron_barrier_ev": 1.739, "hole_barrier_ev": 5.006}}, "partly_crystallised_but_counted_with_the_rest": {"stacks": "0 of 16", "cells_of_the_glass": "0 of 6"}, "estimate_for_four_sheets": {"how": "No such stack was calculated. Four free sheets' edges are placed by the potentials at their outermost sheet's atoms, in the monolayer's line-up. They are from a 6×6 k-mesh, which can widen the gap by about 0.1 eV.", "electron_barrier_ev": 1.744, "hole_barrier_ev": 4.948, "channel_gap_ev": 1.59}, "definitions": "The barrier for holes is the channel's valence edge less the insulator's, and that for electrons is the insulator's conduction edge less the channel's. By our own rule, the glass's valence edge passes over one filled level for every 20 anions, which in oxides usually puts it 0.2 to 0.7 eV under the highest, and with nitrogen can put it further. Its conduction edge passes over up to as many empty levels that are spread over fewer than ten atoms.", "run_times": ["r²SCAN and HSE06 on the channel in our DFT code, 2 runs (3 to 12 atoms): 24 to 45 s each on 16 vCPUs (AMD EPYC, Intel Xeon).", "melt, quench and vibrations of the glass with PET-MAD, 6 runs (112 atoms): 1,899 to 2,480 s each on 4 vCPUs (AMD EPYC).", "r²SCAN relaxation of the glass in our DFT code, 6 runs (112 atoms): 128 to 332 s each on 16 vCPUs (AMD EPYC).", "levels of the glass in our DFT code, once with HSE06 and twice with dielectric-dependent PBE0, 6 runs (112 atoms): 210 to 525 s each on 16 vCPUs (AMD EPYC, Intel Xeon).", "melt and quench of the film with PET-MAD, 16 runs (152 atoms): 908 to 1,952 s each on 4 vCPUs (AMD EPYC, Intel Xeon).", "relaxation of the sheet on the film with PET-MAD and D3, 16 runs (188 atoms): 293 to 1,693 s each on 4 vCPUs (AMD EPYC, Intel Xeon).", "r²SCAN+rVV10 relaxation of the stack in our DFT code, 16 runs (188 atoms): 81 to 198 s each on 16 vCPUs (AMD EPYC, Intel Xeon)."]}